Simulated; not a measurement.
{"formula": "Hf6ZnSn2", "space_group": "P-62m", "property": "orbital make-up of the electronic states", "method": {"name": "r²SCAN, with Löwdin's projections of the states", "program": "our DFT code", "known_error": "In our tests on 61 crystals, our DFT code and VASP agreed within 0.05 eV on a centre and 1 point on a share nine times in ten, but another choice of orbitals often changes a share by 10 to 60% of itself, and typically moves a centre by 0.1 eV, or by 0.3 for an early metal's d and 0.7 for a metal's p."}, "notes": ["Our DFT code projects the states on free atoms' orbitals, made orthogonal by Löwdin's method, and our own script averages over energy, so counts and shares are approximate.", "A shell's centre is the mean energy of the middle 80% of its filled states, over all its element's atoms, and its marks are the means around their 10% and 90% points. Its count includes its share of the bonds, so a formally empty shell has one too.", "In our tests against measurement (in arXiv:1505.05245 and arXiv:2007.11150), r²SCAN put the d states of Zn and Cd 1.6 to 3.2 eV too high.", "Energies are from the Fermi level, and states are counted down to −17 eV. A shell may have gaps between its marks, so its centre is a mean and needn't be a level. Weight in a distant band can pull a mark far out, and the centre too.", "Densities of states are of both spins, and are converged to about 5%, except beside narrow peaks and in dips. Those at the Fermi level are averaged over about 0.1 eV, so beside a steep edge they take in its tail.", "The rest of the states lies in shells that aren't named, such as most elements' outer s, or in no orbital, as between the atoms. Most metals' empty p shells aren't projected on, so their neighbours' counts and shares take in part of that weight.", "These states are calculated without spin–orbit coupling, which would split Hf 5d and Sn 5p."], "structure": {"cell": {"a": 7.669, "c": 3.75}, "sites": [["Hf", "3f", 0.3969, 0, 0], ["Hf", "3g", 0.7535, 0, 0.5], ["Zn", "1a", 0, 0, 0], ["Sn", "2d", "1/3", "2/3", 0.5]], "relaxed_in": "r²SCAN", "starting_structure": "a calculated one from the Alexandria database"}, "values": {"filled_shells": {"Hf 5d": {"electrons_per_atom": 3.1, "centre_eV": -1.51, "lower_mark_eV": -4.9, "upper_mark_eV": -0.3}, "Zn 3d": {"electrons_per_atom": 9.9, "centre_eV": -7.33, "lower_mark_eV": -7.4, "upper_mark_eV": -7.2}, "Sn 5s": {"electrons_per_atom": 1.3, "centre_eV": -8.0, "lower_mark_eV": -9.2, "upper_mark_eV": -4.7}, "Sn 5p": {"electrons_per_atom": 3.1, "centre_eV": -2.79, "lower_mark_eV": -4.9, "upper_mark_eV": -0.9}}, "states_at_the_fermi_level_per_eV_per_atom": 0.69, "mean_states_per_eV_per_atom_in_ranges_from_the_fermi_level": {"−1.5 to 0 eV": 1.02, "−0.3 to 0 eV": 0.77, "0 to 0.3 eV": 0.59, "0 to 1.5 eV": 0.61}, "shares_at_the_fermi_level_percent": {"Hf 5d": 88, "Sn 5p": 4, "Zn 3d": 1, "the rest": 7}, "states_at_the_fermi_level_per_eV_per_atom_of_its_element": {"Hf 5d": 0.92, "Zn 3d": 0.054, "Sn 5s": 0.014, "Sn 5p": 0.12}}, "ground_state": {"method": "r²SCAN", "program": "our DFT code", "energy_above_hull_meV_per_atom": 0, "magnetic_order": "none"}, "notes_on_the_results": {"notes": ["Within 1.5 eV of the Fermi level the density of states, per eV and atom and averaged over about 0.1 eV, is highest (1.77) at −0.55 eV. It stays above half of that from −0.93 to −0.23 eV. Within 1.5 eV of the Fermi level it is lowest (0.28) at +1.00 eV."]}, "run_times": {"this_property": ["Our DFT code, r²SCAN single point with density of states (9 atoms, 360 k-points, 1,800-point k-mesh for the density of states): 37 s on 16 vCPUs (AMD EPYC)."]}}